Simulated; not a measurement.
{"formula": "Co2PdPt8", "space_group": "C2/m", "property": "magnetic ground state among collinear orders", "method": {"name": "r²SCAN", "program": "dft", "known_error": "On metals of V to Ni other than oxides and halides in our tests, it told rightly whether a magnet has a net moment or is an antiferromagnet in 82 of 96, made strong magnets' net moments 14% too large on average, and gave moments to 13 of 22 that have no magnetic order. Its competing phases and elements may have used any of our builds. Put on one zero, their energies agreed within 0.13 meV per atom in nine of ten, but about one magnetic run in fifty ended in another state."}, "notes": ["The moments are spins alone, and a site's is that within a sphere whose radius is about 0.4 of its atom's shortest bond.", "A label such as Pt1 counts that element's sites, in the structure's order.", "The values with spin–orbit coupling rest on a further run, with no atom moved and the spins started along c. All the others leave it out.", "Moments that are too large can reverse the polarisation's sign, as they do in iron.", "r²SCAN puts the magnetic metals Cr, Fe and Co too low in energy beside many of their compounds, so one that has been made can seem unstable, most of all where that element is among its competing phases.", "In our tests r²SCAN made most magnetic metals' net moments too large, a few by over half. A weak moment can be several times too large, and even a large one may not be real."], "caution": "Some of these results are doubtful; see the notes after them.", "structure": {"cell": {"a": 14.081, "b": 3.856, "c": 6.15, "beta": 105.06}, "sites": [["Co", "4i", 0.2716, 0, 0.3651], ["Pd", "2a", 0, 0, 0], ["Pt", "4i", 0.098, 0, 0.4583], ["Pt", "4i", 0.1828, 0, 0.9146], ["Pt", "4i", 0.357, 0, 0.8012], ["Pt", "4i", 0.4508, 0, 0.2755]], "relaxed_in": "r²SCAN", "starting_structure": "a calculated one from the Alexandria database"}, "values": {"magnetic_order": "ferromagnetic", "kind_of_order_is_decided_in_this_method": true, "net_moment_μB_per_formula_unit": 6.6, "magnetisation_T": 0.48, "site_moments_μB": {"Co": 2.29, "Pd": 0.17, "Pt1": 0.28, "Pt2": 0.27, "Pt3": 0.31, "Pt4": 0.2}, "spin_polarisation_at_fermi_level_percent": -24, "with_spin_orbit": {"sizes_of_spin_moments_μB": {"Co": 2.27, "Pd": 0.15, "Pt": 0.24}, "net_spin_moment_μB_per_formula_unit": 6.36}, "without_it_on_the_same_k_points": {"sizes_of_spin_moments_μB": {"Co": 2.29, "Pd": 0.19, "Pt": {"from": 0.21, "to": 0.31}}, "net_spin_moment_μB_per_formula_unit": 6.69}, "list_of_orders": [{"order": "parallel spins", "energy_meV_per_magnetic_atom": 0}, {"order": "spins opposed in none of the Co–Co pairs at 2.71 Å, none at 4.78 Å and all at 6.21 Å", "energy_meV_per_magnetic_atom": 6.0}, {"order": "spins opposed in none of the Co–Co pairs at 2.71 Å, half at 4.78 Å and all at 6.21 Å", "energy_meV_per_magnetic_atom": 24}, {"order": "spins opposed in none of the Co–Co pairs at 2.71 Å, all at 4.78 Å and none at 6.21 Å", "energy_meV_per_magnetic_atom": 29}, {"order": "spins opposed in all of the Co–Co pairs at 2.71 Å, none at 4.78 Å and all at 6.21 Å", "energy_meV_per_magnetic_atom": 68}]}, "ground_state": {"method": "r²SCAN", "program": "dft", "energy_above_hull_meV_per_atom": 23}, "notes_on_the_results": {"notes": ["By their coarse meshes of k-points, the list's energies can be several meV off.", "The polarisation is averaged over about 0.1 eV, and is negative since it favours the minority spin.", "This is the lowest state found from 15 collinear starts. The list's distances and energies, per Co, are from rougher runs with fewer k-points, on the structure relaxed from parallel spins. With the two compared states relaxed and with the full k-points, the best other state lies 10.0 meV per Co higher. The list leaves out further states, from +35 up."]}}